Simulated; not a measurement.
{"formula": "IrPTe", "space_group": "P2_1/c", "property": "band gap under pressure", "method": {"name": "r²SCAN, from cells of slightly less and more volume with the shape and atoms relaxed, at 0 K", "program": "dft", "known_error": "In our tests of r²SCAN on nine mostly stiff crystals without moments, the gap's dE/d ln V was on average 1.0 eV from the measured one and its dE/dP 7 meV per GPa, though a soft crystal's error per GPa can be many times that."}, "notes": ["The slopes leave out spin–orbit coupling, which can change them."], "caution": "The crystal's structure or ground state is in some doubt; see the notes after the results.", "structure": {"cell": {"a": 6.308, "b": 6.062, "c": 6.247, "beta": 103.94}, "sites": [["Ir", "4e", 0.2237, 0.0234, 0.2417], ["P", "4e", 0.1307, 0.1266, 0.8649], ["Te", "4e", 0.3438, 0.6217, 0.158]], "relaxed_in": "r²SCAN", "starting_structure": "a calculated one from the Alexandria database"}, "values": {"gap_slope_with_pressure_meV_per_GPa": 15.2, "gap_slope_with_log_volume_eV": -2.32, "least_direct_gap_slope_with_log_volume_eV": -2.53, "hydrostatic_bulk_modulus_GPa": 153}, "ground_state": {"method": "r²SCAN", "program": "dft", "energy_above_hull_meV_per_atom": 0, "band_gap_eV": 0.88, "band_gap_with_spin_orbit_eV": 0.8, "magnetic_order": "none"}, "notes_on_the_results": {"notes": ["With 2% less and more volume (steps of 0.02 in ln V), and the shape and atoms relaxed, the pressure changes by +3.22 and −2.90 GPa, which is a bulk modulus of 153 GPa. Each 1% of volume changes a by 0.40%, b by 0.27% and c by 0.34%, and the angles too.", "The r²SCAN gap changes by +49 meV when squeezed and by −44 meV when stretched, so dE/d ln V is −2.32 eV and dE/dP is 15.2 meV per GPa.", "The least direct gap changes by +53 meV when squeezed and by −49 meV when stretched, so its dE/d ln V is −2.53 eV and its dE/dP is 16.5 meV per GPa.", "The remaining notes are on the crystal's structure and ground state.", "Without spin–orbit coupling, a narrow gap in r²SCAN of a compound of Sb, Te, Hg or Tl can be too wide as well as too narrow."]}, "run_times": {"this_property": ["r²SCAN relaxation in a fixed cell, 7 runs (12 atoms, 150 k-points): from 7 s (3 steps) to 34 s (5 steps) on 16 vCPUs, summing to 2.1 min.", "r²SCAN single point with band energies, 3 runs (12 atoms, 96 k-points, bands at 69 k-points): 5 to 11 s each on 16 vCPUs, summing to 23 s.", "Together these used 39 vCPU-minutes."]}}